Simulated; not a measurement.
{"formula": "Sc4OsCl4", "space_group": "C2/c", "property": "band gap under pressure", "method": {"name": "r²SCAN, from cells of slightly less and more volume with the shape and atoms relaxed, at 0 K", "program": "dft", "known_error": "In our tests of r²SCAN on nine mostly stiff crystals without moments, the gap's dE/d ln V was on average 1.0 eV from the measured one and its dE/dP 7 meV per GPa, though a soft crystal's error per GPa can be many times that."}, "notes": ["The slopes leave out spin–orbit coupling, which can change them.", "The remaining notes are on the crystal's structure and ground state.", "With spin–orbit coupling a gap in r²SCAN is usually too narrow, so it needn't be nearer the real one than the gap without."], "caution": "Some of these results are doubtful; see the notes after them.", "structure": {"cell": {"a": 11.408, "b": 11.266, "c": 6.147, "beta": 90.77}, "sites": [["Sc", "8f", 0.0774, 0.1822, 0.484], ["Sc", "8f", 0.1803, 0.0772, 0.0135], ["Os", "4e", 0, 0.9903, 0.25], ["Cl", "8f", 0.1205, 0.3025, 0.1011], ["Cl", "8f", 0.1944, 0.3867, 0.6022]], "relaxed_in": "r²SCAN", "starting_structure": "a calculated one from the Materials Project"}, "values": {"gap_slope_with_pressure_meV_per_GPa": -12.9, "gap_slope_with_log_volume_eV": 0.68, "least_direct_gap_slope_with_log_volume_eV": 0.83, "hydrostatic_bulk_modulus_GPa": 52.9}, "ground_state": {"method": "r²SCAN", "program": "dft", "energy_above_hull_meV_per_atom": 0, "band_gap_eV": 0.86, "band_gap_with_spin_orbit_eV": 0.73, "magnetic_order": "none"}, "notes_on_the_results": {"notes": ["With 2% less and more volume (steps of 0.02 in ln V), and the shape and atoms relaxed, the pressure changes by +1.13 and −0.99 GPa, which is a bulk modulus of 52.9 GPa. Each 1% of volume changes a by 0.45%, b by 0.34% and c by 0.21%, and the angles too.", "The r²SCAN gap changes by −14 meV when squeezed and by +13 meV when stretched, so dE/d ln V is 0.68 eV and dE/dP is −12.9 meV per GPa.", "The least direct gap changes by −18 meV when squeezed and by +15 meV when stretched, so its dE/d ln V is 0.83 eV and its dE/dP is −15.7 meV per GPa.", "A slope of under 1 eV in the volume is within the method's error, so even its sign is unsure.", "The remaining notes are on the crystal's structure and ground state.", "At its size, the gap in r²SCAN is typically 20 to 40% too narrow, by our tests, and can be under half the real one."]}, "run_times": {"this_property": ["r²SCAN relaxation in a fixed cell, 7 runs (18 atoms, 96 k-points): from 23 s to 48 s (both of those: 4 steps) on 16 vCPUs (AMD EPYC), summing to 3.4 min.", "r²SCAN single point with band energies, 3 runs (18 atoms, bands at 29 k-points): from 10 s (54 k-points) to 14 s (64 k-points) on 16 vCPUs (AMD EPYC), summing to 35 s.", "Together these used 64 vCPU-minutes."]}}